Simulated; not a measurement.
{"formula": "Sr5W3O14", "space_group": "Cc", "property": "surface energy and band edges", "of": {"face": "(1 1 0)", "terminations": ["O, with Sr at 0.23 Å beneath it as cut", "O, with O at 0.89 Å and 2 O at 1.06 Å beneath it as cut"]}, "method": {"name": "r²SCAN on a slab", "program": "dft"}, "notes": ["The cut parts a slightly buckled plane of atoms, and a face that ends in the whole plane can have very different values.", "The slab's two sides differ, so its energy and stress are their means, and any pair of numbers is in the order of the terminations.", "The slab is bare and stoichiometric. A learned potential (PET-OMat) chose its cut.", "The values leave out spin–orbit coupling.", "The remaining notes are on the crystal's structure and ground state.", "The crystal's structure is within 0.1 Å of space group Aea2.", "The gap in r²SCAN is typically 20 to 30% too narrow, by our tests."], "caution": "Some of these results are doubtful; see the notes after them.", "structure": {"cell": {"a": 10.821, "b": 10.727, "c": 10.876, "beta": 89.99}, "sites": [["Sr", "4a", 0, 0.0003, 0], ["Sr", "4a", -0.0001, 0.5004, 0.0533], ["Sr", "4a", 0.0041, 0.2516, 0.278], ["Sr", "4a", 0.2417, 0.2637, 0.5362], ["Sr", "4a", 0.241, 0.2364, 0.0174], ["W", "4a", 0.2428, 0.4916, 0.7743], ["W", "4a", 0.2428, 0.0086, 0.779], ["W", "4a", 0.484, 0.25, 0.2766], ["O", "4a", 0.0111, 0.2049, 0.6122], ["O", "4a", 0.011, 0.2952, 0.941], ["O", "4a", 0.1266, 0.1275, 0.8214], ["O", "4a", 0.1267, 0.3724, 0.7321], ["O", "4a", 0.1522, 0.431, 0.4026], ["O", "4a", 0.1528, 0.0682, 0.1505], ["O", "4a", 0.1703, 0.3878, 0.168], ["O", "4a", 0.1709, 0.1121, 0.3854], ["O", "4a", 0.336, 0.39, 0.8854], ["O", "4a", 0.3364, 0.1103, 0.6681], ["O", "4a", 0.3531, 0.4316, 0.6521], ["O", "4a", 0.3535, 0.0695, 0.9011], ["O", "4a", 0.3748, 0.1286, 0.2324], ["O", "4a", 0.3746, 0.3712, 0.3209]], "relaxed_in": "r²SCAN", "starting_structure": "a calculated one from the Materials Project", "slab": {"atoms": 132, "thickness_A": 22.9, "surface_cell": {"a": 7.62, "b": 10.88, "gamma": 90.0}}}, "values": {"mean_surface_energy_J_per_m2": null, "ionisation_energy_eV": null, "electron_affinity_eV": null}, "ground_state": {"method": "r²SCAN", "program": "dft", "energy_above_hull_meV_per_atom": 68, "magnetic_order": "none"}, "notes_on_the_results": {"notes": ["As cut, the slab has an electric field inside, from a polar cut or from charge that passes between its sides, and it wasn't relaxed. Another termination of this face needn't have one. Such a field tilts a slab's levels, and makes its energy depend on its thickness. So its figures are unreliable, and none is given as a value.", "The cut breaks 16.9 Sr–O (2.41 to 2.85 Å) and 3.6 W–O (1.92 to 2.11 Å) bonds per nm², besides 1.2 Sr–O (3.23 Å) contacts, for the two new faces together."], "on_the_method": {"known_error": "None applies, since it gives no value."}}, "run_times": {"this_property": ["The learned potential PET-OMat, first guess at the structure, which DFT may not use (44 atoms): 13 s on 4 vCPUs (Intel Xeon).", "The learned potential PET-OMat, screening and relaxations of candidate slabs, 5 runs: from 4.3 min (at most 128 atoms, 1 face) to 23 min (at most 200 atoms, 7 faces) on 16 vCPUs (AMD EPYC), summing to 51 min.", "r²SCAN single point, 22 runs: from 13 s (44 atoms, 4 k-points, cell with vacuum) to 21 min (132 atoms, 40 k-points, cell with vacuum) on 16 vCPUs, summing to 1.7 h.", "r²SCAN single point (44 atoms, 20 k-points): 71 s on 4 vCPUs (Intel Xeon 6975P-C).", "r²SCAN single point (44 atoms, 440 k-points): 6.2 min on 16 vCPUs (AMD EPYC).", "r²SCAN relaxation in a fixed cell, 6 runs (cell with vacuum): from 49 s (44 atoms, 9 k-points, 8 steps) to 4.9 min (88 atoms, 20 k-points, 6 steps) on 16 vCPUs, summing to 12 min.", "r²SCAN single point with band energies, 4 runs: from 15 s (44 atoms, 16 k-points, bands at 1 k-point) to 3.1 min (88 atoms, 9 k-points, bands at 20 k-points, cell with vacuum) on 16 vCPUs (Intel Xeon), summing to 6.3 min.", "HSE06 single point with band energies (44 atoms, 18 k-points, bands at 1 k-point): 64 s on 32 vCPUs (Intel Xeon).", "HSE06 single point, 2 runs (44 atoms, 4 k-points, cell with vacuum): 53 to 54 s each on 16 vCPUs (Intel Xeon).", "Together these used 49 vCPU-hours.", "These runs were for 7 cuts of its faces together."]}}